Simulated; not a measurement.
{"material": "amorphous SiO₂/largely crystalline HfO₂ with an oxide layer of Pm, at 3.6×10¹⁴ cations/cm²", "family": "thinner and thicker dipole layers between amorphous silica and largely crystalline hafnia", "design": {"dopant": "Pm", "codopant": null, "share": 50, "cations": 4}, "added_cations_1e14_per_cm2": {"Pm": 3.63}, "method": "Learned potentials made this structure. NEP89 quenched the two films, and PET-MAD relaxed them, and then, with every mass set to 25 u, melted the middle of the stack at 5000 K, held it at 3200 K for 4.5 ps, cooled it to 1400 K in 9 ps and then to 100 K, and relaxed it. r²SCAN in our DFT code at 500 eV (PAW, Γ point, dipole correction) then relaxed it for up to 12 steps, towards 0.12 eV/Å. Atoms tagged 0 stayed where the potentials put them, and those tagged 2 moved as one body. The undoped stacks' and crystalline oxides' values were calculated beforehand in our DFT code, with the same PAW files. A threshold shift is the vacuum step of a blank, which is the same stack with a layer of HfO₂, less this stack's. The learned potential is poor for open 4f shells, so it melted La in place of Pm, and only the DFT relaxation tells the two apart. There Pm is trivalent, with its 4f electrons held in the core, so their levels are left out of the gap. The blank's layer has as many cations as this one. What HSE06 adds to the blank is taken from a blank with eight. No cell was tested for whether bonds still join the silica to the hafnia.", "check_against_measurements": "At this dose the method failed its check. With La, Al and Y, mean shifts from the blank were 0.165 V off, where predicting no shift gives 0.166, though the three came out in the measured order. From the stack with no layer, which wasn't the check's zero, they were 0.05 V off. The measured values were interpolated or scaled from other doses, and the other elements and quantities are unchecked at this one. No measured shift was compared for Pm.", "limits": "There is no silicon channel, gate metal or fixed charge, and the layer was put at the interface by hand. The potentials have no explicit long-range electrostatics. PET-MAD's energies favour large dipoles more than r²SCAN's do, so it probably exaggerates differences between layers. The slab's free faces can set its gap. The melt's height is fixed by an assumed volume for each oxide, which the added thickness mostly repeats.", "note": "This is one small glass. Its step scatters from glass to glass by 0.6 to 1.2 V, depending on the layer, so only the mean of many is a prediction. A state's shares are as our DFT code divides it among the atoms, and another division would give other shares.", "caution": "Some of these results are doubtful; see the notes after them.", "zero_of_the_shifts": "The blank only adds HfO₂ to HfO₂, which should shift nothing, yet its vacuum step lies 0.21 ± 0.05 V from that of the stack with no layer, for an unknown cause. So the zero of these shifts is unsure by about that much, and those from the blank were mostly more negative than the measured ones.", "threshold_shift_of_all_cells_V": {"mean": -0.421, "standard_error": 0.082, "cells": 128, "mean_from_the_stack_with_no_layer": -0.207}, "r2SCAN": {"vacuum_step_hafnia_less_silica_eV": -0.897, "slab_gap_eV": 4.305, "highest_filled_state_shares": {"Si": 0.0, "O": 0.95, "Hf": 0.04, "Pm": 0.01}, "lowest_empty_state_shares": {"Si": 0.04, "O": 0.47, "Hf": 0.44, "Pm": 0.05}, "threshold_shift_V": -0.424, "largest_force_left_eV_per_angstrom": 0.113, "dopants": {"Pm": {"effective_coordination_number": 5.22, "oxygen_bond_angstrom": 2.363, "share_of_its_oxygens_on_Si": 0.55, "share_of_its_oxygens_on_Hf": 0.55}}, "Si_O_Si_bridges": 41, "oxygens_on_one_Si": 14, "O_O_bonds": 0}, "structure_from_the_learned_potentials": {"cell_angstrom": [10.5, 10.5, 28.0], "elements": "Si Si O O O O Si Si O Si Si Si O O Si O O O O O Si Si Si O Si Si O O Si Si O Si O O O O O Si Si O O O O O O O O O O O Si O Si O O O Si O O O Si O O O O O O O O Si Si O O O O O Hf Hf Hf O O O Hf O O O O O Hf O Hf O Hf O O O O Hf O O Hf O Hf Hf Hf O O Hf Hf O Hf O O O O O Hf O O O O O Hf Hf Hf O Hf O Hf O O O O O O Hf O O O O O Hf O Hf O O O Pm Pm O Pm O O Pm", "tags": "1110111010001000001010101001111100010000111001100100101001011110011001011121111112121222212121211222122211121122221211122121211222111122222211211111111111", "positions_angstrom": [[2.952, 3.369, 12.509], [8.505, 0.821, 9.207], [1.87, 5.747, 9.598], [2.651, 1.291, 7.209], [3.071, 10.097, 14.982], [7.124, 8.065, 10.261], [3.45, 1.12, 14.463], [8.625, 1.405, 6.099], [9.098, 7.596, 16.945], [2.862, 2.906, 7.139], [1.826, 6.92, 8.492], [10.411, 3.842, 6.05], [3.615, 4.357, 17.043], [6.499, 3.457, 7.373], [7.624, 4.631, 7.417], [4.256, 3.054, 6.218], [7.015, 5.874, 6.593], [8.949, 10.359, 5.677], [2.038, 10.09, 10.692], [7.37, 8.236, 5.551], [0.619, 9.368, 10.202], [3.783, 0.12, 7.246], [2.87, 4.513, 9.856], [3.461, 9.398, 6.215], [5.833, 8.046, 11.399], [7.291, 8.768, 8.757], [8.755, 1.414, 7.743], [0.39, 1.927, 16.616], [1.01, 5.006, 14.218], [8.033, 3.944, 10.297], [3.06, 2.19, 15.562], [5.321, 4.923, 11.41], [2.096, 7.242, 5.346], [6.136, 8.044, 7.867], [7.091, 1.838, 5.613], [6.785, 3.365, 14.166], [9.135, 4.276, 6.962], [0.604, 6.722, 5.833], [6.324, 7.329, 6.404], [3.176, 3.6, 8.598], [9.641, 1.27, 14.382], [10.346, 8.472, 11.286], [8.202, 2.224, 10.114], [7.843, 4.937, 8.98], [9.776, 2.42, 5.468], [5.866, 6.4, 11.83], [1.238, 8.338, 9.07], [1.421, 3.504, 6.633], [3.222, 7.095, 7.669], [8.987, 4.717, 11.289], [3.409, 7.758, 6.191], [8.639, 8.682, 7.798], [7.39, 4.024, 15.466], [4.869, 7.239, 5.682], [5.015, 0.889, 14.122], [10.0, 7.893, 5.568], [8.78, 8.806, 6.15], [4.572, 0.696, 11.032], [7.026, 10.352, 9.005], [6.51, 3.892, 10.988], [9.972, 2.478, 15.398], [4.544, 3.867, 12.444], [2.358, 3.508, 11.013], [5.224, 0.85, 7.022], [3.758, 9.966, 8.707], [1.009, 4.357, 17.344], [4.276, 5.214, 10.239], [0.204, 5.249, 5.213], [0.657, 6.54, 7.451], [3.687, 10.039, 10.345], [5.748, 2.313, 6.501], [9.861, 10.489, 9.713], [10.496, 6.121, 13.609], [6.326, 8.792, 12.721], [7.904, 2.493, 22.782], [0.542, 9.413, 19.114], [10.084, 4.013, 18.74], [5.042, 4.188, 18.573], [4.933, 7.796, 18.564], [8.108, 5.511, 15.434], [9.0, 5.739, 18.621], [2.654, 5.998, 22.775], [10.259, 7.55, 18.69], [10.345, 2.496, 22.725], [7.288, 10.419, 15.48], [7.906, 5.992, 22.777], [2.647, 9.497, 22.779], [10.299, 7.749, 20.768], [9.05, 7.745, 22.354], [2.252, 4.542, 13.342], [6.463, 9.493, 21.254], [3.35, 9.111, 18.755], [9.051, 0.742, 22.357], [1.097, 2.556, 19.169], [7.576, 4.24, 20.965], [4.954, 0.268, 17.091], [3.651, 7.718, 16.671], [3.797, 0.744, 22.355], [5.049, 0.743, 20.77], [7.578, 0.741, 20.968], [9.201, 10.067, 15.274], [5.05, 7.742, 20.768], [3.797, 7.746, 22.352], [3.8, 4.245, 22.356], [0.081, 0.825, 18.52], [6.313, 5.986, 19.023], [0.186, 3.695, 14.636], [1.214, 5.998, 21.248], [10.398, 7.34, 15.388], [9.248, 10.428, 17.291], [6.464, 5.992, 21.253], [7.577, 7.744, 20.966], [5.049, 4.243, 20.771], [10.301, 0.744, 20.769], [1.135, 7.618, 17.225], [10.346, 5.997, 22.722], [2.411, 5.95, 17.446], [2.856, 1.871, 13.085], [0.637, 9.203, 15.489], [2.327, 7.748, 20.96], [2.328, 0.747, 20.963], [3.756, 2.492, 18.728], [6.462, 2.49, 21.255], [7.502, 6.227, 17.283], [1.211, 9.498, 21.249], [2.165, 0.597, 17.776], [4.161, 0.449, 18.85], [10.341, 9.498, 22.724], [1.214, 2.496, 21.251], [2.652, 2.497, 22.78], [9.091, 2.3, 18.711], [9.037, 8.315, 14.24], [6.024, 9.57, 19.169], [6.27, 2.616, 19.133], [5.088, 9.493, 22.722], [9.05, 4.241, 22.352], [5.094, 2.493, 22.728], [5.096, 5.997, 22.728], [7.899, 9.493, 22.787], [2.328, 4.246, 20.965], [3.826, 6.066, 18.856], [2.327, 2.731, 17.286], [10.3, 4.242, 20.766], [2.35, 9.291, 16.754], [6.265, 7.731, 16.981], [6.472, 4.342, 16.866], [8.562, 2.994, 16.087], [5.496, 9.168, 15.066], [7.188, 1.034, 17.677], [1.557, 5.96, 15.417], [8.924, 6.988, 12.108], [1.055, 6.058, 19.162], [4.417, 8.571, 10.8], [6.147, 1.746, 12.438]]}, "structure_after_r2SCAN": {"cell_angstrom": [10.5, 10.5, 28.0], "elements": "Si Si O O O O Si Si O Si Si Si O O Si O O O O O Si Si Si O Si Si O O Si Si O Si O O O O O Si Si O O O O O O O O O O O Si O Si O O O Si O O O Si O O O O O O O O Si Si O O O O O Hf Hf Hf O O O Hf O O O O O Hf O Hf O Hf O O O O Hf O O Hf O Hf Hf Hf O O Hf Hf O Hf O O O O O Hf O O O O O Hf Hf Hf O Hf O Hf O O O O O O Hf O O O O O Hf O Hf O O O Pm Pm O Pm O O Pm", "tags": "1110111010001000001010101001111100010000111001100100101001011110011001011121111112121222212121211222122211121122221211122121211222111122222211211111111111", "positions_angstrom": [[2.892, 3.288, 12.426], [8.508, 0.817, 9.208], [1.824, 5.74, 9.586], [2.651, 1.291, 7.209], [3.051, 10.052, 14.849], [7.119, 8.062, 10.272], [3.413, 1.068, 14.311], [8.625, 1.405, 6.099], [9.031, 7.573, 16.736], [2.862, 2.906, 7.139], [1.826, 6.92, 8.492], [10.411, 3.842, 6.05], [3.557, 4.325, 16.838], [6.499, 3.457, 7.373], [7.624, 4.631, 7.417], [4.256, 3.054, 6.218], [7.015, 5.874, 6.593], [8.949, 10.359, 5.677], [2.03, 10.047, 10.7], [7.37, 8.236, 5.551], [0.608, 9.346, 10.186], [3.783, 0.12, 7.246], [2.817, 4.505, 9.842], [3.461, 9.398, 6.215], [5.798, 7.991, 11.391], [7.291, 8.768, 8.757], [8.755, 1.414, 7.743], [0.33, 1.888, 16.401], [0.949, 4.975, 14.04], [8.005, 3.934, 10.294], [3.058, 2.16, 15.397], [5.281, 4.863, 11.373], [2.096, 7.242, 5.346], [6.136, 8.044, 7.867], [7.091, 1.838, 5.613], [6.748, 3.346, 13.953], [9.135, 4.276, 6.962], [0.604, 6.722, 5.833], [6.324, 7.329, 6.404], [3.176, 3.6, 8.598], [9.571, 1.226, 14.18], [10.297, 8.424, 11.208], [8.197, 2.215, 10.114], [7.843, 4.937, 8.98], [9.776, 2.42, 5.468], [5.868, 6.328, 11.78], [1.252, 8.347, 9.038], [1.421, 3.504, 6.633], [3.222, 7.095, 7.669], [8.887, 4.74, 11.318], [3.409, 7.758, 6.191], [8.639, 8.682, 7.798], [7.338, 3.986, 15.269], [4.869, 7.239, 5.682], [4.971, 0.85, 13.95], [10.0, 7.893, 5.568], [8.78, 8.806, 6.15], [4.559, 0.67, 10.997], [7.026, 10.352, 9.005], [6.447, 3.834, 10.894], [9.901, 2.44, 15.191], [4.503, 3.752, 12.355], [2.273, 3.473, 10.949], [5.224, 0.85, 7.022], [3.758, 9.966, 8.707], [0.94, 4.32, 17.142], [4.205, 5.221, 10.254], [0.204, 5.249, 5.213], [0.657, 6.54, 7.451], [3.672, 10.008, 10.34], [5.748, 2.313, 6.501], [9.862, 10.489, 9.7], [10.461, 6.098, 13.413], [6.237, 8.686, 12.752], [7.849, 2.436, 22.557], [0.529, 9.356, 18.879], [9.993, 3.942, 18.518], [4.993, 4.13, 18.34], [4.884, 7.766, 18.345], [8.047, 5.474, 15.214], [8.948, 5.685, 18.377], [2.599, 5.94, 22.551], [10.196, 7.494, 18.479], [10.291, 2.438, 22.5], [7.243, 10.394, 15.344], [7.851, 5.934, 22.552], [2.592, 9.439, 22.555], [10.244, 7.691, 20.543], [8.995, 7.688, 22.13], [2.25, 4.492, 13.262], [6.408, 9.435, 21.03], [3.348, 9.122, 18.556], [8.996, 0.685, 22.132], [1.017, 2.516, 18.95], [7.522, 4.182, 20.74], [4.966, 0.289, 16.886], [3.596, 7.712, 16.487], [3.743, 0.687, 22.13], [4.995, 0.686, 20.545], [7.524, 0.683, 20.744], [9.135, 10.025, 15.085], [4.995, 7.685, 20.543], [3.743, 7.688, 22.127], [3.745, 4.188, 22.132], [0.031, 0.774, 18.317], [6.269, 5.947, 18.793], [0.106, 3.668, 14.437], [1.159, 5.94, 21.024], [10.354, 7.311, 15.196], [9.207, 10.361, 17.106], [6.409, 5.934, 21.029], [7.523, 7.687, 20.742], [4.995, 4.186, 20.547], [10.246, 0.687, 20.544], [1.067, 7.568, 17.023], [10.292, 5.94, 22.497], [2.353, 5.909, 17.254], [2.741, 1.783, 12.957], [0.584, 9.177, 15.295], [2.273, 7.691, 20.736], [2.274, 0.69, 20.738], [3.656, 2.494, 18.552], [6.408, 2.433, 21.03], [7.438, 6.203, 17.054], [1.156, 9.44, 21.025], [2.128, 0.578, 17.579], [4.138, 0.477, 18.625], [10.287, 9.44, 22.499], [1.16, 2.439, 21.027], [2.598, 2.439, 22.556], [9.013, 2.221, 18.496], [8.992, 8.275, 14.037], [6.049, 9.538, 18.931], [6.174, 2.5, 18.877], [5.034, 9.435, 22.498], [8.996, 4.184, 22.127], [5.04, 2.435, 22.504], [5.041, 5.939, 22.503], [7.844, 9.436, 22.563], [2.274, 4.189, 20.74], [3.783, 6.035, 18.641], [2.254, 2.704, 17.085], [10.246, 4.185, 20.542], [2.267, 9.248, 16.6], [6.194, 7.702, 16.738], [6.402, 4.312, 16.641], [8.499, 2.954, 15.893], [5.406, 9.217, 14.986], [7.17, 0.88, 17.534], [1.488, 5.93, 15.241], [8.867, 6.994, 12.05], [0.998, 6.016, 18.95], [4.397, 8.529, 10.773], [6.082, 1.784, 12.323]]}, "notes_on_the_results": {"known_limit": "Where our DFT code holds a lanthanide's 4f shell in the core, it uses pslibrary's PAW files with an added f projector. That projector was set by agreement with VASP, so a repeat in VASP isn't wholly independent. "}, "run_times": ["melt and quench of 2 cells with the learned potential PET-MAD, 64 runs (154 atoms): 2,827 to 5,290 s each on 4 vCPUs (AMD EPYC).", "r²SCAN relaxation in our DFT code, 128 runs (154 atoms): 116 to 854 s each on 16 vCPUs (AMD EPYC, Intel Xeon).", "HSE06 single point in our DFT code, 4 runs (154 atoms): 492 to 603 s each on 16 vCPUs (AMD EPYC)."]}